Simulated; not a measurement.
{"formula": "Ir5B4", "space_group": "P6_3/mmc", "property": "Mössbauer parameters", "of": {"nucleus": "193Ir"}, "method": {"name": "r²SCAN", "program": "dft", "known_error": "These runs use's own PAW data, which differ from the ground state's."}, "notes": ["Spin–orbit coupling is left out, which can move the gradients at and beside Ir. In our tests it moved some heavy elements' by next to nothing, and Bi's in Bi₂Se₃ by over half."], "structure": {"cell": {"a": 3.499, "c": 18.861}, "sites": [["Ir", "2c", "1/3", "2/3", 0.25], ["Ir", "4e", 0, 0, 0.1492], ["Ir", "4f", "1/3", "2/3", 0.0478], ["B", "4f", "1/3", "2/3", 0.5787], ["B", "4f", "1/3", "2/3", 0.6945]], "relaxed_in": "r²SCAN", "starting_structure": "a guess, made by putting other elements into another crystal's structure, and relaxing or resizing it with learned potentials"}, "values": {"sites": {"Ir1": {"isomer_shift_mm_per_s": -0.74, "quadrupole_splitting_mm_per_s": -2.72, "Vzz_1e21_V_per_m2": -17.6, "asymmetry": 0, "Vzz_axis": "along c"}, "Ir2": {"isomer_shift_mm_per_s": -0.67, "quadrupole_splitting_mm_per_s": -1.65, "Vzz_1e21_V_per_m2": -10.7, "asymmetry": 0, "Vzz_axis": "along c"}, "Ir3": {"isomer_shift_mm_per_s": 0.01, "quadrupole_splitting_mm_per_s": -2.27, "Vzz_1e21_V_per_m2": -14.7, "asymmetry": 0, "Vzz_axis": "along c"}}, "mean_isomer_shift_mm_per_s": -0.41}, "ground_state": {"method": "r²SCAN", "program": "dft", "energy_above_hull_meV_per_atom": 46, "magnetic_order": "none"}, "notes_on_the_results": {"notes": ["The parameters are for atoms at rest. Velocities are for the γ ray of 73 keV. The splitting has the sign of eQVzz, for the ground level's tabulated quadrupole moment Q of +751 mb (Stone, IAEA, INDC(NDS)-0833, 2021). A site's number counts its element's sites in the structure's order.", "By Löwdin's projections in the DFT code, Ir1's d orbitals hold 7.82 electrons, and dxy + dx²−y² − (dxz + dyz)/2 − dz² is −0.13, with z along the axis of Vzz; Ir2's d orbitals hold 7.85 electrons, and dxy + dx²−y² − (dxz + dyz)/2 − dz² is −0.06, with z along the axis of Vzz; Ir3's d orbitals hold 7.86 electrons, and dxy + dx²−y² − (dxz + dyz)/2 − dz² is −0.13, with z along the axis of Vzz. These counts move charge from anions to cations, so they compare only between sites with like neighbours, and to about 0.03 electron. A positive imbalance makes Vzz more positive, but uneven p orbitals, which aren't counted, often outweigh it.", "The isomer shift is against Ir metal, from the density at the nucleus by a straight line that is fitted to the measured shifts of 7 sites. So few sites make the known error itself unsure, and five of them are complex ions, which we calculated in salts of our own choice."]}, "run_times": {"this_property": ["r²SCAN single point with electric field gradients (18 atoms, 1,296 k-points): 99 s on 4 vCPUs (Intel Xeon).", "r²SCAN single point with electric field gradients on a coarser k-mesh as a check (18 atoms, 588 k-points): 41 s on 4 vCPUs (Intel Xeon).", "r²SCAN single point (18 atoms, 588 k-points): 30 s on 4 vCPUs (AMD EPYC).", "Together these used 11 vCPU-minutes."]}}